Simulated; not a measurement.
{"material": "Fm-3m LaS(100) on Fm-3m NdSb(100)", "family": "joints between two conductors", "design": {"substrate": "NdSb", "film": "LaS", "fit": 1}, "method": "One abrupt interface between two stoichiometric slabs in vacuum, at 0 K, with the film strained to the substrate. Indices are on the axes of each space group's standard setting. Each crystal was relaxed beforehand in r²SCAN+rVV10 in VASP. The learned potential PET-MAD ranked its faces and endings, and with D3 chose the arrangement, and but for magnetic metals and some other magnets set the film's thinning and inner displacements and each slab's far face, which DFT holds as they are. r²SCAN+rVV10 in our DFT code (PAW, 480 eV, dipole correction) relaxed up to 6 Å on each side of the interface, and the same atoms of each slab alone, for up to three pairs of endings. The values are those of the pair with the highest work of separation less the cost of its two cuts, which is the potential's less what the bare slabs gain in DFT.", "check_against_measurements": {"summary": "The works were compared with published values for 30 pairs. The 6 pairs of solid elements, whose values rest on estimated surface energies, were 0.27 J/m² off (root mean square), but the 24 of a metal on a carbide, nitride or boride, mostly measured as liquid drops and then raised by 28% (the median by which the solid metals' calculated surface energies exceed their liquids' measured surface tensions), were 1.3 J/m² too high on average, and their differences hardly beat predicting none (1.15 against 1.26 J/m²). The work functions of 41 faces, nearly all of elements, were 0.31 eV off, and 0.11 eV too low on average. Works between other compounds, and the distance, are unchecked. About a fifth of the library was added after this comparison: most of its magnets, ordered alloys and semimetals, every crystal of over 24 atoms, and those with Pr, Nd or a noble gas.", "properties": {"work of separation": {"bar": "missed, with an error in a change of 1.18 J/m², against a bar of 0.45 and 1.44 for predicting no change", "least_change_taken_as_resolved": "1.45 J/m²"}, "contact potential": {"bar": "missed, with an error in a change of 0.41 eV, against a bar of 0.30 and 0.82 for predicting no change", "least_change_taken_as_resolved": "0.45 eV"}}}, "warnings": ["The 4f electrons of Nd are held in the core, as for a trivalent atom, by pslibrary's PAW files with an added f projector that was set by agreement with VASP.", "Nothing tests how far the two crystals would react in time, or whether this interface could be grown. Other faces, endings or oxygen contents can give very different values."], "caution": "Some of these results are doubtful; see the notes after them.", "substrate": {"formula": "NdSb", "space_group": "Fm-3m", "lattice_lengths_A": [6.386, 6.386, 6.386], "face": "(100)", "cells_in_the_ending": 1, "outer_planes_before_relaxing": "NdSb, NdSb at 3.2 Å", "on_the_relaxed_bare_face": "each element's outermost atom lies at a depth of 0.0 Å for Sb and 0.2 Å for Nd", "bare_work_function_eV": 3.97}, "film": {"formula": "LaS", "space_group": "Fm-3m", "lattice_lengths_A": [5.866, 5.866, 5.866], "face": "(100)", "cells_in_the_ending": 1, "outer_planes_before_relaxing": "LaS, LaS at 2.9 Å", "on_the_relaxed_bare_face": "each element's outermost atom lies at a depth of 0.0 Å for S and 0.3 Å for La", "note": "The lattice lengths are the unstrained crystal's, and the bare levels the strained film's.", "bare_work_function_eV": 2.06}, "fit": "5 cells of LaS(100) on 4 of NdSb(100), with [031] along [011], in 81.6 Å² and 72 atoms; the film is strained by −2.6% and −2.6% in the plane and +0.9% along its normal", "values": {"work_of_separation_J_per_m2": 0.9, "shortest_distance_across_A": 3.26, "contact_potential_eV": -1.91}, "standard_errors": {}, "definitions": {"work_of_separation_J_per_m2": "The energy to part the interface into two relaxed slabs, with the film still strained.", "shortest_distance_across_A": "The shortest distance between an atom of the substrate and one of the film.", "contact_potential_eV": "The film's work function less the substrate's, on the bare faces that join."}, "search": ["the learned potential PET-MAD, with D3's dispersion, relaxed 32 placings, and has a work of separation of 0.90 J/m² for this one", "NdSb ends, before relaxing and in one cell of its face, in NdSb, NdSb at 3.2 Å", "LaS ends, before relaxing and in one cell of its face, in LaS, LaS at 2.9 Å", "the potential has no spin, and was given La in place of Nd"], "other_endings": [], "bonding": "shortest distance across 3.26 Å (La–Sb, the film's atom first); contacts within 1.17 times their covalent radii and 0.7 Å of both atoms' shortest: La–Sb 6.1 per nm² at 3.26–3.65 Å, La–Nd 4.9 per nm² at 3.80–3.81 Å", "structure": {"cell_A": [[9.032, 0.0, 0.0], [0.0, 9.032, 0.0], [0.0, 0.0, 35.84]], "symbols": "Nd Sb Nd Sb Nd Sb Nd Sb Nd Sb Nd Sb Nd Sb Nd Sb Nd Sb Nd Sb Nd Sb Nd Sb Nd Sb Nd Sb Nd Sb Nd Sb La S La S La S La S La S La S La S La S La S La S La S La S La S La S La S La S La S La S La S La S", "substrate_atoms": 32, "positions_from_the_learned_potential_A": [[2.26, 2.28, 6.92], [9.03, 0.02, 6.77], [9.03, 0.01, 10.08], [2.25, 2.27, 10.1], [2.26, 2.26, 13.35], [9.03, 0.01, 13.34], [9.01, 8.99, 16.44], [2.27, 2.25, 16.87], [2.26, 6.79, 6.92], [9.03, 4.53, 6.77], [9.03, 4.53, 10.08], [2.25, 6.79, 10.1], [2.26, 6.78, 13.31], [9.03, 4.51, 13.34], [0.05, 4.48, 16.44], [2.27, 6.77, 16.64], [6.77, 2.28, 6.92], [4.51, 0.02, 6.77], [4.52, 0.01, 10.08], [6.77, 2.27, 10.1], [6.78, 2.26, 13.34], [4.52, 0.01, 13.34], [4.49, 0.03, 16.44], [6.78, 2.25, 17.15], [6.77, 6.79, 6.92], [4.51, 4.53, 6.77], [4.52, 4.53, 10.08], [6.77, 6.79, 10.1], [6.78, 6.78, 13.35], [4.52, 4.51, 13.34], [4.56, 4.55, 16.43], [6.78, 6.77, 16.88], [8.59, 7.67, 28.81], [0.47, 1.35, 29.07], [0.47, 1.35, 25.98], [8.59, 7.68, 25.98], [8.61, 7.69, 23.05], [0.48, 1.36, 22.93], [0.48, 1.45, 19.89], [8.67, 7.73, 20.11], [1.37, 4.06, 28.81], [2.27, 6.77, 29.07], [2.27, 6.77, 25.98], [1.37, 4.06, 25.98], [1.35, 4.07, 23.06], [2.27, 6.77, 22.94], [2.27, 6.77, 19.84], [1.31, 4.13, 20.12], [4.98, 5.87, 28.81], [5.88, 8.58, 29.07], [5.88, 8.58, 25.98], [4.98, 5.87, 25.98], [4.97, 5.85, 23.06], [5.89, 8.56, 22.93], [5.99, 8.56, 19.9], [4.91, 5.8, 20.12], [6.79, 2.26, 28.81], [7.69, 4.97, 29.07], [7.69, 4.96, 25.98], [6.79, 2.26, 25.98], [6.79, 2.26, 23.16], [7.68, 4.99, 22.93], [7.58, 4.98, 19.89], [6.79, 2.26, 20.4], [3.17, 0.45, 28.81], [4.08, 3.16, 29.07], [4.08, 3.16, 25.98], [3.17, 0.45, 25.98], [3.19, 0.44, 23.05], [4.06, 3.15, 22.92], [4.06, 3.05, 19.88], [3.23, 0.38, 20.11]], "relaxed_positions_A": [[2.26, 2.28, 6.92], [9.03, 0.02, 6.77], [9.03, 0.01, 10.08], [2.25, 2.27, 10.1], [2.26, 2.26, 13.28], [9.03, 0.01, 13.27], [9.01, 8.97, 16.32], [2.26, 2.26, 16.69], [2.26, 6.79, 6.92], [9.03, 4.53, 6.77], [9.03, 4.53, 10.08], [2.25, 6.79, 10.1], [2.26, 6.78, 13.26], [9.03, 4.52, 13.27], [0.06, 4.49, 16.32], [2.26, 6.78, 16.47], [6.77, 2.28, 6.92], [4.51, 0.02, 6.77], [4.52, 0.01, 10.08], [6.77, 2.27, 10.1], [6.77, 2.26, 13.29], [4.52, 0.01, 13.27], [4.46, 0.03, 16.33], [6.78, 2.26, 16.7], [6.77, 6.79, 6.92], [4.51, 4.53, 6.77], [4.52, 4.53, 10.08], [6.77, 6.79, 10.1], [6.77, 6.78, 13.28], [4.52, 4.52, 13.27], [4.55, 4.58, 16.32], [6.78, 6.78, 16.69], [8.6, 7.67, 28.62], [0.47, 1.35, 28.89], [0.47, 1.35, 25.8], [8.59, 7.67, 25.79], [8.6, 7.68, 22.8], [0.47, 1.35, 22.79], [0.52, 1.44, 19.78], [8.66, 7.73, 19.83], [1.37, 4.06, 28.62], [2.27, 6.77, 28.89], [2.27, 6.77, 25.8], [1.37, 4.06, 25.79], [1.36, 4.06, 22.8], [2.27, 6.77, 22.79], [2.27, 6.77, 19.73], [1.31, 4.12, 19.84], [4.98, 5.86, 28.62], [5.89, 8.58, 28.89], [5.89, 8.57, 25.8], [4.98, 5.87, 25.79], [4.98, 5.85, 22.8], [5.89, 8.57, 22.79], [5.98, 8.52, 19.77], [4.92, 5.8, 19.83], [6.79, 2.25, 28.62], [7.69, 4.96, 28.89], [7.69, 4.96, 25.8], [6.79, 2.25, 25.79], [6.79, 2.25, 22.93], [7.69, 4.96, 22.79], [7.6, 5.01, 19.77], [6.79, 2.25, 20.14], [3.18, 0.45, 28.62], [4.08, 3.16, 28.89], [4.08, 3.15, 25.8], [3.18, 0.45, 25.79], [3.19, 0.44, 22.8], [4.08, 3.16, 22.79], [4.03, 3.06, 19.77], [3.24, 0.38, 19.83]], "largest_force_eV_per_A": 0.019}, "notes_on_the_results": {"warnings": ["NdSb has few states at its Fermi level, which its faces, strain or doping can therefore move, and it's calculated without spin–orbit coupling."]}, "run_times": ["structure search with the learned potential PET-MAD and D3 (72 atoms): 65 s on 16 vCPUs (AMD EPYC).", "r²SCAN+rVV10 relaxation of a slab in our DFT code, 3 runs (32 to 72 atoms): 77 to 361 s each on 16 vCPUs (Intel Xeon).", "r²SCAN+rVV10 single point of a slab in our DFT code (72 atoms): 343 s on 60 vCPUs (Intel Xeon).", "r²SCAN+rVV10 single point of a slab in our DFT code, 2 runs (32 to 40 atoms): 115 to 292 s each on 16 vCPUs (Intel Xeon)."]}